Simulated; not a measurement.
{"formula": "C15H17N3O4S", "space_group": "P2_1", "property": "relaxed structure and formation energy", "method": {"name": "r²SCAN+rVV10", "program": "dft", "known_error": "On molecular and organic crystals with hydrogen in our tests, none with a Hubbard U, it put 14 formation energies 0.1 eV per atom below their measured enthalpies, and made volumes 5% too small, on average. Its competing phases and elements may have used any of our builds. Put on one zero, their energies agreed within 0.13 meV per atom in nine of ten, but about one magnetic run in fifty ended in another state."}, "notes": ["The hull is built from a list of measured and predicted phases of these elements, in the same method. Most of those were relaxed by a learned potential and then loosely by DFT, which in a few left the potential's cell as it was.", "The formation energy leaves out zero-point energy, which matters with so much hydrogen, and in our tests those of compounds rich in N–H bonds lay 0.06 to 0.19 eV per atom below their measured enthalpies.", "The cohesive energy is relative to free atoms, and not to free molecules.", "An organic compound can lie far above the hull and still keep, since its bonds change only over high barriers.", "The groups are judged by their atoms' distances, and leave out bonds to metals.", "A label such as C1 counts that element's sites, in the structure's order.", "The formation energy is relative to graphite, H₂ molecules, O₂ molecules, N₂ molecules and orthorhombic S₈.", "Our list of phases has no other structure of this formula, so none was compared.", "In a crystal of molecules, the gap in r²SCAN+rVV10 was typically 35 to 45% narrower than by G₀W₀ in our tests."], "structure": {"cell": {"a": 8.487, "b": 7.266, "c": 12.714, "beta": 109.67}, "sites": [["C", "2a", 0.0263, 0, 0.037], ["C", "2a", 0.0706, 0.1634, 0.2421], ["C", "2a", 0.0828, 0.5807, 0.8161], ["C", "2a", 0.0858, 0.6682, 0.2536], ["C", "2a", 0.0971, 0.7448, 0.3556], ["C", "2a", 0.1039, 0.4999, 0.9193], ["C", "2a", 0.1775, 0.0837, 0.095], ["C", "2a", 0.1992, 0.1656, 0.1979], ["C", "2a", 0.2191, 0.5749, 0.7626], ["C", "2a", 0.2352, 0.6474, 0.2322], ["C", "2a", 0.2661, 0.7711, 0.7353], ["C", "2a", 0.3773, 0.4752, 0.833], ["C", "2a", 0.3811, 0.7692, 0.4152], ["C", "2a", 0.3835, 0.6979, 0.3134], ["C", "2a", 0.4589, 0.3144, 0.4938], ["H", "2a", 0.0101, 0.9315, 0.9583], ["H", "2a", 0.0334, 0.1277, 0.8062], ["H", "2a", 0.091, 0.2258, 0.3232], ["H", "2a", 0.0801, 0.5875, 0.5891], ["H", "2a", 0.1557, 0.8517, 0.6917], ["H", "2a", 0.2209, 0.4338, 0.9663], ["H", "2a", 0.2354, 0.5915, 0.1533], ["H", "2a", 0.2777, 0.0844, 0.0604], ["H", "2a", 0.3167, 0.2322, 0.2432], ["H", "2a", 0.3483, 0.7632, 0.6859], ["H", "2a", 0.3525, 0.3333, 0.8498], ["H", "2a", 0.383, 0.4105, 0.5228], ["H", "2a", 0.3829, 0.1903, 0.4669], ["H", "2a", 0.4323, 0.5446, 0.9132], ["H", "2a", 0.4683, 0.4749, 0.7895], ["H", "2a", 0.5023, 0.6804, 0.3002], ["H", "2a", 0.484, 0.3748, 0.4228], ["O", "2a", 0.0501, 0.2804, 0.4947], ["O", "2a", 0.2165, 0.1655, 0.6845], ["O", "2a", 0.2786, 0.9277, 0.8972], ["O", "2a", 0.5078, 0.9015, 0.8595], ["N", "2a", 0.1543, 0.4976, 0.6469], ["N", "2a", 0.2377, 0.7952, 0.4352], ["N", "2a", 0.3577, 0.8754, 0.8385], ["S", "2a", 0.0913, 0.2872, 0.6145]], "relaxed_in": "r²SCAN+rVV10", "before_relaxation": {"source": "a measured one from the Crystallography Open Database", "space_group": "P2_1", "cell": {"a": 8.613, "b": 7.474, "c": 12.867, "beta": 109.43}, "sites": [["C", "2a", 0.0237, 0, 0.0394], ["C", "2a", 0.0716, 0.1567, 0.2404], ["C", "2a", 0.0795, 0.5783, 0.8148], ["C", "2a", 0.0901, 0.6721, 0.2565], ["C", "2a", 0.0975, 0.7496, 0.3545], ["C", "2a", 0.1022, 0.5004, 0.9161], ["C", "2a", 0.1717, 0.0784, 0.0942], ["C", "2a", 0.1957, 0.1576, 0.195], ["C", "2a", 0.2127, 0.5754, 0.7594], ["C", "2a", 0.2369, 0.6496, 0.2372], ["C", "2a", 0.2565, 0.7664, 0.7326], ["C", "2a", 0.3698, 0.4785, 0.8276], ["C", "2a", 0.3766, 0.7726, 0.4148], ["C", "2a", 0.3802, 0.7005, 0.3166], ["C", "2a", 0.4684, 0.3183, 0.4939], ["H", "2a", 0.0074, 0.9458, 0.9715], ["H", "2a", 0.0095, 0.1363, 0.7946], ["H", "2a", 0.0893, 0.2094, 0.3089], ["H", "2a", 0.1384, 0.5664, 0.592], ["H", "2a", 0.1559, 0.8305, 0.694], ["H", "2a", 0.2028, 0.4479, 0.9548], ["H", "2a", 0.2386, 0.6005, 0.1712], ["H", "2a", 0.2556, 0.0783, 0.0636], ["H", "2a", 0.2959, 0.2117, 0.2326], ["H", "2a", 0.3214, 0.759, 0.684], ["H", "2a", 0.3429, 0.3596, 0.8441], ["H", "2a", 0.4016, 0.3949, 0.5215], ["H", "2a", 0.4088, 0.2105, 0.4653], ["H", "2a", 0.4208, 0.5427, 0.895], ["H", "2a", 0.4444, 0.4724, 0.7864], ["H", "2a", 0.4802, 0.6866, 0.3045], ["H", "2a", 0.4951, 0.3786, 0.4362], ["O", "2a", 0.0502, 0.2812, 0.499], ["O", "2a", 0.21, 0.1748, 0.6858], ["O", "2a", 0.2771, 0.9179, 0.8928], ["O", "2a", 0.4945, 0.8966, 0.8489], ["N", "2a", 0.1465, 0.4959, 0.6464], ["N", "2a", 0.2345, 0.7997, 0.4339], ["N", "2a", 0.3504, 0.868, 0.8333], ["S", "2a", 0.0885, 0.291, 0.616]]}}, "values": {"formation_energy_eV_per_atom": -0.149, "energy_above_hull_meV_per_atom": 296, "cohesive_energy_eV_per_atom": 4.75, "band_gap_eV": 2.94, "gap_is_direct": true, "least_direct_gap_eV": 2.94, "density_g_per_cm3": 1.51, "volume_Å3_per_atom": 9.23, "magnetic_order": "none", "covalent_groups_of_non_metals_per_formula_unit": {"C15H17N3O4S": 1}, "dimensions_of_bonding": 0, "is_polar": true, "nearest_neighbours_Å": {"H–N": 1.03, "C–H": 1.08, "O–N": 1.22, "C–N": 1.33, "C–C": 1.38, "O–S": 1.44}, "neighbours": {"C1, C2, C4, C6, C7, C8, C10 and C14": "1 H at 1.08 to 1.09 Å and 2 C at 1.38 to 1.40 Å (C–C–C 117 to 121°)", "C3": "3 C (1 at 1.39, 1 at 1.40 and 1 at 1.53 Å)", "C5": "1 N at 1.33 Å, 1 C at 1.38 Å (N–C–C 126°) and 1 S at 1.79 Å", "C9": "1 N at 1.49 Å and 3 C (1 at 1.52, 1 at 1.53 and 1 at 1.55 Å)", "C11": "2 H at 1.09 Å (110° apart), 1 N at 1.49 Å and 1 C at 1.55 Å (N–C–C 112°)", "C12 and C15": "3 H at 1.09 Å and 1 C at 1.49 to 1.52 Å", "C13": "1 N at 1.34 Å and 2 C at 1.40 and 1.49 Å", "H1, H2, H3, H5, H6, H7, H8, H9, H10, H11, H12, H13, H14, H15, H16 and H17": "1 C at 1.08 to 1.09 Å", "H4": "1 N at 1.03 Å, facing 1 O at 1.88 Å (N–H···O 170°)", "O1 and O2": "1 S at 1.44 Å", "O3 and O4": "1 N at 1.22 to 1.23 Å", "N1": "1 H at 1.03 Å, 1 C at 1.49 Å and 1 S at 1.63 Å (C–N–S 126°)", "N2": "2 C at 1.33 and 1.34 Å (117° apart)", "N3": "2 O at 1.22 and 1.23 Å (124° apart) and 1 C at 1.49 Å", "S": "2 O at 1.44 Å (120° apart), 1 N at 1.63 Å and 1 C at 1.79 Å"}, "lowest_mixture_of_other_formulas": [{"formula": "C", "share_of_atoms": 0.362}, {"formula": "(NH4)2S", "space_group": "Fm-3m", "share_of_atoms": 0.275, "formation_energy_eV_per_atom": -0.377, "structure_is_from": "OQMD"}, {"formula": "(NH4)2CO3·H2O", "space_group": "Pnma", "share_of_atoms": 0.212, "formation_energy_eV_per_atom": -0.855, "structure_is_from": "OQMD"}, {"formula": "H2O", "space_group": "R-3", "share_of_atoms": 0.15, "formation_energy_eV_per_atom": -1.067, "structure_is_from": "the Materials Project"}], "energy_above_that_mixture_meV_per_atom": 296}, "measured": ["Measured at an unlisted temperature: a = 8.613 Å, b = 7.474 Å, c = 12.867 Å and β = 109.43° (Wang et al., Organic Chemistry Frontiers, 2017; COD 1553746). The relaxed volume is 5.5% smaller. In the measured cell, the relaxed fractional coordinates put every atom but H within 0.15 Å of its measured place, and every H within 0.52 Å. A measured place of H is often rough, above all where it was found with X-rays, which hardly see H and put it too near the atom that it is bonded to."], "notes_on_the_results": {"notes": ["DFT reaches this structure both by itself and after a learned potential has taken the relaxation's first steps. No distortion of lower symmetry was looked for, except any that an order of spins or orbitals brings, so the crystal may be unstable against one.", "Its volume ends 5% smaller than in the measured structure from which it began. The calculation leaves out thermal and zero-point expansion.", "The strongest bonds, judged by their lengths, form separate C₁₅H₁₇O₄N₃S groups, and the shortest contact between those is H–O at 1.88 Å. Between atoms other than H it is O–N at 2.85 Å.", "No moments survive from a start with parallel spins.", "The band gap is direct, at the zone-boundary point k = (0, 0, 0.5). The conduction bands are as low at Γ, to within 0.01 eV. Here k is in the reciprocal axes of the conventional cell."]}, "run_times": {"relaxation_and_ground_state": ["The learned potential PET-MAD, first guess at the structure, which DFT may not use (80 atoms): 42 s on 4 vCPUs (Intel Xeon).", "r²SCAN+rVV10 single point, 2 runs (80 atoms, 12 k-points, spin-polarised): 32 to 33 s each on 16 vCPUs (Intel Xeon).", "r²SCAN+rVV10 relaxation, 4 runs (80 atoms): from 40 s (12 k-points, 6 steps) to 99 s (12 k-points, 14 steps) on 16 vCPUs (Intel Xeon), summing to 4.3 min.", "r²SCAN+rVV10 single point with band energies, 2 runs (80 atoms, 12 k-points): 54 s (bands at 31 k-points) and 74 s (bands at 60 k-points) on 16 vCPUs (Intel Xeon).", "Together these used 2.1 vCPU-hours."]}}